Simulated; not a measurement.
{"formula": "Sc2HfVO6", "space_group": "R3", "property": "refractive index and optical absorption", "method": {"name": "r²SCAN+U by independent particles, moved to HSE06's gap, without excitons, local fields, phonons or spin–orbit coupling", "program": "dft", "known_error": "We have no test on magnets, and in our tests on 54 other crystals with direct gaps over 1.2 eV, it missed the refractive index measured below the gap by 3% on average."}, "notes": ["In a magnet one shift for all transitions is crude, and those within an ion's own shell, which colour many such crystals, are missing.", "The onsets share the error of HSE06's gap. In our tests on seven magnetic oxides of Ti or V, HSE06's gap was 0.9 to 2.2 eV wider than the measured one.", "The remaining notes are on the crystal's structure and ground state.", "In our tests on oxides, the gap in r²SCAN with a U missed measured ones by 0.5 eV on average, and was about as often too wide as too narrow.", "r²SCAN+U can choose the wrong magnetic order, or give one to a crystal that really has none."], "caution": "Some of these results are doubtful; see the notes after them.", "structure": {"cell": {"a": 5.333, "c": 14.326}, "sites": [["Sc", "3a", 0, 0, 0], ["Sc", "3a", 0, 0, 0.4956], ["Hf", "3a", 0, 0, 0.2076], ["V", "3a", 0, 0, 0.7025], ["O", "9b", 0.0061, 0.7091, 0.1052], ["O", "9b", 0.0312, 0.3581, 0.2695]], "relaxed_in": "r²SCAN+U (U = 1 eV on V)", "starting_structure": "a calculated one from the Alexandria database"}, "values": {"refractive_index_at_long_wavelengths": 2.11, "electronic_permittivity": 4.47, "refractive_index_at_589_nm": 2.2, "refractive_index_at_589_nm_by_polarisation": {"across c": 2.23, "along c": 2.16}, "birefringence_at_long_wavelengths": 0.06, "birefringence_at_589_nm": 0.075, "abbe_number": 13, "onset_of_direct_absorption_at_1_per_μm_eV": 3.05, "onset_above_band_gap_eV": 0.12, "onset_of_direct_absorption_at_10_per_μm_eV": 3.13, "direct_absorption_at_589_nm_per_μm": 0, "efficiency_of_an_ideal_solar_cell_0.5_μm_thick_by_direct_absorption_percent": 3.8}, "ground_state": {"method": "r²SCAN+U", "program": "dft", "energy_above_hull_meV_per_atom": 47, "magnetic_order": "antiferromagnetic"}, "notes_on_the_results": {"notes": ["Every transition is moved up by 0.95 eV, which makes the least direct gap 3.05 eV, as in HSE06. The band gap in HSE06 is 2.92 eV, and without phonons nothing is absorbed between the two.", "The transition across r²SCAN+U's least direct gap is weak: its Kane energy 2|p|²/m is 0.03 eV, as a mean over polarisations (0.04 across c and 0.00 along c). No transition at that point up to 3.0 eV higher has a mean Kane energy of 1 eV. But absorption is strong just above that gap, so the transition across the least direct gap doesn't describe the edge.", "Up to 10 eV, the mean ε₂, smoothed by 0.1 eV, has a peak of 2.3 at 3.3 eV.", "Sunlight (AM1.5G) offers 2.3 mA/cm² above the band gap of 2.92 eV, of which a film 500 nm thick on a mirror, with no reflection at its front, absorbs 1.6 by direct transitions. With only the radiative loss of a perfect absorber with that gap, a film's efficiency would be 3.8%.", "The order of its spins splits polarisations that the given structure makes alike, so the spread of the onsets is unsure, and the birefringence may owe something to that order."]}, "run_times": {"this_property": ["HSE06 single point with band energies (20 atoms, 36 k-points, bands at 11 k-points, spin-polarised): 2.1 min on 16 vCPUs (Intel Xeon).", "r²SCAN+U single point with independent-particle optics (20 atoms, 200 k-points, 191 bands, k·p interpolation between the k-points, spin-polarised): 3.4 min on 16 vCPUs (AMD EPYC).", "r²SCAN+U single point with independent-particle optics (20 atoms, 200 k-points, 1 k-point for the optics, 68 empty bands, spin-polarised): 2.1 min on 16 vCPUs (AMD EPYC).", "Together these used 2.0 vCPU-hours."]}}